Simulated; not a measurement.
{"formula": "MgZn2Se3", "space_group": "Cc", "property": "point defect", "of": {"defect": "interstitial Se"}, "method": {"name": "HSE06 supercell at one k-point, with the atoms held where r²SCAN left them after a search in PBEsol, and corrected for its size", "program": "VASP 6.6.1, with our DFT code for the band gap and the permittivities, and pydefect 0.10.1 for the correction"}, "notes": ["Charges from +2 to −2 were calculated, in a supercell of 48 atoms whose images lie 10.8 Å apart. There, at one mean-value k-point, away from Γ, VASP relaxed 18 defect structures with PBEsol, and then, with r²SCAN, the best at each charge that the defect held. A relaxation stops, often at its first step in the second functional, once it is predicted to gain under 4 meV more in the first or 8 meV in the second, and that gain is counted. One that runs out of steps may have up to 50 meV left. The size correction (after Kumagai and Oba) uses a static permittivity of 8.4 to 8.5 by axis.", "VASP then ran HSE06 on six of the defect's structures and on the perfect cell, with the atoms held. Those are the states that were stable in r²SCAN or might become so, and the hybrid hasn't tested any other charge. The valence-band top is the perfect cell's highest level, moved by r²SCAN's step from its k-point to the true top, and the gap of 2.8 eV is HSE06's by our DFT code.", "Each charge's spin was chosen at a k-point that splits degenerate levels, and in PBEsol unless another came close there, so a higher one may be the true one. Only its likeliest places were calculated, so a lower one may have been missed. Only the nearest neighbours are listed, so longer bonds may be left out.", "The remaining notes are on the crystal's structure and ground state.", "The gap in r²SCAN is typically 20 to 30% too narrow, by our tests."], "caution": "Some of these results are doubtful; see the notes after them.", "structure": {"cell": {"a": 7.051, "b": 12.238, "c": 7.042, "beta": 109.34}, "sites": [["Mg", "4a", 0, 0.0856, 0], ["Zn", "4a", 0.0007, 0.2527, 0.5005], ["Zn", "4a", 0.0019, 0.4172, 0.0005], ["Se", "4a", 0.37, 0.411, 0.1162], ["Se", "4a", 0.3714, 0.2432, 0.629], ["Se", "4a", 0.3861, 0.0824, 0.1296]], "relaxed_in": "r²SCAN", "starting_structure": "a calculated one from the Alexandria database"}, "values": {"host_band_gap_eV": 2.78, "stable_charges": [1, 0], "transition_levels": [{"charges": "+1/0", "above_valence_band_eV": 0.28, "below_conduction_band_eV": 2.5}]}, "ground_state": {"method": "r²SCAN", "program": "our DFT code", "energy_above_hull_meV_per_atom": 13, "magnetic_order": "none"}, "notes_on_the_results": {"notes": ["As the Fermi level rises through the gap, the defect's charge goes from +1 to 0. (+1/0) lies 0.28 eV above the valence-band top and 2.50 eV below the conduction-band bottom. No negative state was found to be stable in the gap (though the crossing (0/−2) lies only 0.08 eV inside the conduction band).", "Counting from the valence-band top, the study from r²SCAN's energies, in the same gap, has (+1/0) at 0.37 eV; (0/−2) at 2.78 eV.", "At a charge of 0, it has 1 Zn at 2.37 Å, 1 Se at 2.37 Å and 2 Mg at 2.63 Å, and one Se atom has moved 1.2 Å away from it. At a charge of +1, with one unpaired electron and 58% of the atoms' spin on two Se, it has 1 Se at 2.32 Å, 1 Zn at 2.45 Å and 2 Mg at 2.72 Å, and one Se atom has moved 1.2 Å away from it.", "At a charge of −2 at least one starting structure didn't settle, or rearranged the whole cell, and is left out.", "HSE06 often makes so wide a gap too narrow, by a few tenths of an eV or, in the widest, by over 2 eV, so levels may lie further from one edge or both than is given, and one just inside the true gap may be missed."], "on_the_method": {"known_error": "This sort of defect wasn't checked systematically, but donors' levels deeper than 0.1 eV were 0.3 eV from measured ones on average, and anion vacancies' 0.5 eV."}}, "run_times": {"this_property": ["Our DFT code, r²SCAN single point (12 atoms, 36 k-points): 13 s on 4 vCPUs (AMD EPYC).", "Our DFT code, HSE06 single point (12 atoms, 36 k-points): 69 s on 16 vCPUs (AMD EPYC).", "Our DFT code, r²SCAN single point with band energies (12 atoms, 4×4×4 k-mesh, bands at 4 k-points): 18 s on 4 vCPUs (AMD EPYC).", "Our DFT code, r²SCAN DFPT Γ-point phonons, permittivity and Born charges with their ground state (12 atoms, 60 k-points, 5×5×5 k-mesh for the density and further k-points of its own for the field's response): 1.8 min on 16 vCPUs (AMD EPYC).", "pydefect, finite-size charge corrections, 30 runs: 2 to 4 s each on 4 vCPUs (AMD EPYC), summing to 80 s.", "Its runs, timed or not, include those on the perfect crystal, and the semilocal search for the defect's structures."]}}